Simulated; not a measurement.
{"formula": "BaF2", "space_group": "Fm-3m", "property": "relaxed structure and ground state", "method": {"name": "r²SCAN-L", "program": "VASP 6.6.1", "in_general": "The crystal is relaxed with density functional theory in VASP, a plane-wave PAW code, using r²SCAN-L, a meta-GGA functional that takes the density's Laplacian in place of the orbitals' kinetic energy, with spin. DFT starts from a learned potential's guess (PET-MAD or PET-OMat) where that lies near the starting structure, and from the starting structure too where the guess goes far. A few collinear magnetic orders are tried wherever a moment survives, and the relaxation keeps the starting symmetry unless such an order lowers it. All this is at 0 K, for perfectly ordered crystals, without zero-point energy, spin–orbit coupling, a Hubbard U or long-range dispersion forces. VASP gives the energies, forces and stresses, and our own optimiser moves the atoms and the cell, with the stress corrected for the finite cutoff. With moments it converges badly in VASP at these settings. In our tests on 16 small magnets a tenth of its runs failed, and only four crystals had a result after four or more hours on 16 CPUs. Four elements that it doesn't take here converged in it to energies that seem too low by over 0.1 eV per atom, and a compound could do the same.", "caveats": ["In our tests this functional took one or more elements, which it isn't run on, to energies that seem too low by over 0.1 eV per atom. A compound could do the same."]}, "structure": {"cell": {"a": 6.187}, "sites": [["Ba", "4a", 0, 0, 0], ["F", "8c", 0.25, 0.25, 0.25]], "relaxed_in": "r²SCAN-L", "starting_structure": "a measured one from the Crystallography Open Database", "before_relaxation": {"space_group": "Fm-3m", "cell": {"a": 6.2}, "sites": [["Ba", "4a", 0, 0, 0], ["F", "8c", 0.25, 0.25, 0.25]]}}, "values": {"volume_Å3_per_atom": 19.73, "density_g_per_cm3": 4.92, "formation_energy_eV_per_atom": -4.027, "band_gap_eV": 6.92, "least_direct_gap_eV": 7.01, "magnetic_order": "none"}, "measured": ["Measured at an unlisted temperature: a = 6.200 Å (Wyckoff, Crystal Structures, volume 1, 1963; COD 9009004). The relaxed volume is 0.6% smaller."], "notes_on_the_results": {"notes": ["Relaxed BaF₂: space group Fm-3m, 3 atoms in the primitive cell, 19.73 Å³ per atom, 4.92 g/cm³", "Neighbours: Ba has 8 F at 2.68 Å [BaF₈ cube]. F has 4 Ba at 2.68 Å.", "Formation energy: −4.027 eV per atom, from bcc Ba (space group Im-3m) and F₂ molecules.", "Magnetism: no moments survive from a start with parallel spins.", "Band gap (r²SCAN-L): 6.92 eV, indirect, from a point near k = (0.46, 0.46, 0) to Γ. The least direct gap is 7.01 eV, at Γ. Here k is in the reciprocal axes of the conventional cell."]}, "run_times": {"this_calculation": ["VASP, r²SCAN-L single point, 2 runs (3 atoms): 36 s (5×5×5 k-mesh, spin-polarised, light settings) and 36 s (7×7×7 k-mesh) on 4 vCPUs (AMD EPYC).", "The learned potential PET-OMat, finite-difference Hessian to precondition DFT's relaxation (3 atoms): 10 s on 4 vCPUs (AMD EPYC).", "VASP, r²SCAN-L relaxation (3 atoms, 5×5×5 k-mesh, 3 steps): 69 s on 4 vCPUs (AMD EPYC).", "VASP, r²SCAN-L single point with band energies (3 atoms, 6×6×6 k-mesh, bands at 57 k-points): 80 s on 4 vCPUs (AMD EPYC).", "Together these used 15 vCPU-minutes."]}}